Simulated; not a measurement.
{"formula": "CsNa2PS4", "space_group": "I-42m", "property": "refractive index and optical absorption", "method": {"name": "r²SCAN+rVV10 by independent particles, moved to HSE06's gap, without excitons, local fields, phonons or spin–orbit coupling", "program": "dft", "known_error": "In our tests on 54 crystals with direct gaps over 1.2 eV, it missed the refractive index measured below the gap by 3% on average, while Abbe numbers were about a quarter too high, and absorption near the edge was often only half the measured."}, "notes": ["The onsets share the error of HSE06's gap. In our tests on 150 semiconductors to which it gave 1 to 4 eV, HSE06 missed the measured gap by 0.3 eV on average, and was up to about 1 eV too narrow in ionic ones.", "Coordinates of k are in the reciprocal axes of the conventional cell.", "The remaining notes are on the crystal's structure and ground state.", "The gap in r²SCAN+rVV10 is typically 20 to 30% too narrow, by our tests."], "structure": {"cell": {"a": 7.064, "c": 8.55}, "sites": [["Cs", "2a", 0, 0, 0], ["Na", "4d", 0, 0.5, 0.25], ["P", "2b", 0, 0, 0.5], ["S", "8i", 0.1702, 0.1702, 0.3656]], "relaxed_in": "r²SCAN+rVV10", "starting_structure": "a calculated one from the Alexandria database"}, "values": {"refractive_index_at_long_wavelengths": 1.93, "electronic_permittivity": 3.71, "refractive_index_at_589_nm": 1.98, "refractive_index_at_589_nm_by_polarisation": {"across c": 1.98, "along c": 1.97}, "birefringence_at_long_wavelengths": 0.012, "birefringence_at_589_nm": 0.012, "abbe_number": 25, "onset_of_direct_absorption_at_1_per_μm_eV": 4.42, "onset_above_band_gap_eV": 0.63, "onset_of_direct_absorption_at_10_per_μm_eV": 5.3, "direct_absorption_at_589_nm_per_μm": 0, "efficiency_of_an_ideal_solar_cell_0.5_μm_thick_by_direct_absorption_percent": 0.0}, "ground_state": {"method": "r²SCAN+rVV10", "program": "dft", "energy_above_hull_meV_per_atom": 25, "magnetic_order": "none"}, "notes_on_the_results": {"notes": ["Every transition is moved up by 0.81 eV, which makes the least direct gap 3.79 eV, as in HSE06. That is also its band gap.", "The transition across r²SCAN+rVV10's least direct gap, at the zone-boundary point k = (0, 0, 1), is weak: its Kane energy 2|p|²/m is 0.04 eV, as a mean over polarisations (0.06 across c and 0.00 along c). That is summed over the 3 transitions within about 0.03 eV of the lowest. The first transition at that point whose mean Kane energy is 1 eV or more lies 1.91 eV higher.", "Direct absorption that is under 1 per μm, but can still matter in a thick piece, begins at the least direct gap of 3.79 eV.", "Some polarisation reaches 1 per μm at 4.27 eV, and at 4.55 eV all of them do, a spread of 0.28 eV. By axis, it is first reached at 4.55 eV across c and 4.27 eV along c.", "Up to 11 eV, the mean ε₂, smoothed by 0.1 eV, has peaks of 5.5 at 5.8 eV, 6.1 at 6.6 eV, 7.1 at 8.8 eV and 5.8 at 9.9 eV."]}, "run_times": {"this_property": ["HSE06 single point with band energies (8 atoms, 75 k-points, bands at 5 k-points): 17 s on 16 vCPUs (AMD EPYC).", "r²SCAN+rVV10 single point with independent-particle optics (8 atoms, 72 k-points, 36-point k-mesh for the optics, 67 bands, k·p interpolation between the k-points): 23 s on 4 vCPUs (AMD EPYC).", "r²SCAN+rVV10 single point with independent-particle optics (8 atoms, 72 k-points, 1 k-point for the optics, 18 empty bands): 13 s on 4 vCPUs (AMD EPYC).", "Together these used 6.9 vCPU-minutes."]}}